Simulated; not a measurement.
{"formula": "Ga3AlP4", "space_group": "P-43m", "property": "a dopant's or impurity's charge states, levels and formation energy", "of": {"defect": "Re on Ga's site"}, "series": ["Guests on Ga's site in Ga3AlP4 (P-43m)", "Re on Ga's site in different crystals"], "results": {"r²SCAN": {"method": {"name": "r²SCAN supercell at one k-point, searched from several starting structures in PBEsol, corrected for its size, and set against HSE06's band edges, with the energies of the states that are stable or nearly so from a larger supercell of 96 atoms", "program": "VASP 6.6.1 for the supercells and the alignment of the band edges, and our DFT code for the host's permittivities, gap in HSE06 and competing phases, with our own scripts for the search, the relaxations and the size correction", "known_error": "As it's run here, against 33 measured levels of 4d and 5d metals on a site (21 in Si or Ge), this method was 0.18 eV off on average, or 14% of the gap (35% at worst), and mostly too high, where guessing mid-gap is 26% off. Any that it didn't find in the gap (5) count as at its edge. That passed our mark. The tests of the method as it's run here weren't blind: the calculation, and our rules for which values count, were refined after results on those cases had been seen, though nothing was fitted to them. Formation energies were checked only for 8 interstitial 3d metals in Si, and were 0.43 eV (16%) from measured ones on average, and mostly too low.", "formation_energies": "They are VASP's, all lowered by 0.02 eV, which is our DFT code's difference from it on single points at a charge of 0, each with its own elements. That is because VASP's PAW files here are lighter."}, "values": {"host_band_gap_in_HSE06_eV": 2.29, "stable_charges": [2, 1, 0, -1], "transition_levels": [{"charges": "+2/+1", "above_valence_band_eV": 0.12, "below_conduction_band_eV": 2.17}, {"charges": "+1/0", "above_valence_band_eV": 0.64, "below_conduction_band_eV": 1.65}, {"charges": "0/-1", "above_valence_band_eV": 1.88, "below_conduction_band_eV": 0.41}], "formation_energy_with_fermi_level_at_valence_band_top_eV": {"+3": 2.44, "+2": 1.67, "+1": 1.79, "0": 2.43, "-1": 4.31, "-2": 6.72, "-3": 9.55}, "formation_energy_with_fermi_level_in_mid_gap_eV": 2.43, "growth_for_these_energies": {"favours_the_defect": "most", "chemical_potentials_from_elements_at_0_K_eV": {"Re": -0.13, "Ga": -0.39}, "in_equilibrium_with": ["solid Re₂P from the Materials Project", "solid Re₃P₄ from the Materials Project", "solid GaP from the Materials Project"]}, "unpaired_electrons": {"+2": 2, "+1": 1, "0": 0, "-1": 1}, "capture_of_a_carrier": {"charge_before": 1, "captures": "electron", "zero_phonon_line_eV": 1.65, "relaxation_energy_eV": 0.1, "mean_phonon_energy_meV": null, "huang_rhys_factor": null, "classical_barrier_to_nonradiative_capture_eV": null, "emission_peak_if_radiative_eV": 1.55, "emission_width_at_300_K_eV": 0.17}}, "bader_charges": {"method": "Bader's partition of r²SCAN's density in our DFT code, on VASP's structures and spins, in units of e. They are usually much smaller than formal charges.", "by_the_cell's_charge": {"+2": {"guest": 0.73, "atom_that_it_replaces": 0.92, "nearest_neighbours": [{"element": "P", "count": 4, "mean_charge": -1.0, "in_the_perfect_crystal": -1.24}]}, "+1": {"guest": 0.66, "atom_that_it_replaces": 0.92, "nearest_neighbours": [{"element": "P", "count": 4, "mean_charge": -1.05, "in_the_perfect_crystal": -1.24}]}, "0": {"guest": 0.56, "atom_that_it_replaces": 0.92, "nearest_neighbours": [{"element": "P", "count": 4, "mean_charge": -1.1, "in_the_perfect_crystal": -1.24}]}, "−1": {"guest": 0.45, "atom_that_it_replaces": 0.92, "nearest_neighbours": [{"element": "P", "count": 4, "mean_charge": -1.15, "in_the_perfect_crystal": -1.24}]}}}, "second_code": {"method": "Our DFT code repeated the stable states in r²SCAN as single points on VASP's structures and spins, with its own PAW files and its own energies of the elements. It then searched each for a lower electronic state, with the spin free and the atoms held. The structures, the band edges, any change in a larger supercell and any hydrogen-like estimate are taken from the first calculation, so those aren't checked.", "levels_above_valence_band": {"(+2/+1)": {"VASP_eV": 0.12, "dft_eV": 0.14, "difference_as_percent_of_the_gap": 0.6}, "(+1/0)": {"VASP_eV": 0.64, "dft_eV": 0.65, "difference_as_percent_of_the_gap": 0.3}, "(0/−1)": {"VASP_eV": 1.88, "dft_eV": 1.87, "difference_as_percent_of_the_gap": -0.3}}, "formation_energy_from_the_elements_in_mid_gap": {"VASP_eV": 2.71, "dft_eV": 2.69, "difference_as_percent": -0.6}, "search_by_charge": {"+2": "It found no state more than 0.05 eV lower.", "+1": "It found no state more than 0.05 eV lower.", "0": "It found no state more than 0.05 eV lower.", "−1": "It found no state more than 0.05 eV lower."}}, "g0w0": {"method": "Our DFT code ran G₀W₀ from r²SCAN, without spin–orbit coupling, on the host's own cell, with a k-mesh of 3×3×3, and on the defect's closed shells, with the supercell's 48 sites and one k-point. A closed shell's quasiparticle gives the level with the atoms held, and our own code corrects that for the cell's size, taking its charge as a point. VASP's energy of the relaxation that follows is added where an electron leaves, and subtracted where one arrives. A level that takes several electrons at once is the mean of its steps. These levels weren't converged in the cell's size or checked against measurements, and a d or f level can depend strongly on the functional from which G₀W₀ starts.", "host's_gap_eV": 2.5, "levels": {"(+1/0)": {"r²SCAN's_level_as_percent_of_HSE06's_gap": 28, "G₀W₀'s_level_above_its_valence_band_eV": 0.76, "as_percent_of_its_gap": 30, "steps": [{"from_charge": 0, "to_charge": 1, "G₀W₀'s_level_with_the_atoms_held_eV": 0.66, "r²SCAN's_relaxation_energy_eV": 0.09, "change_in_a_larger_supercell_eV": 0.01}]}, "(0/−1)": {"r²SCAN's_level_as_percent_of_HSE06's_gap": 82, "G₀W₀'s_level_above_its_valence_band_eV": 2.0, "as_percent_of_its_gap": 80, "steps": [{"from_charge": 0, "to_charge": -1, "G₀W₀'s_level_with_the_atoms_held_eV": 2.2, "r²SCAN's_relaxation_energy_eV": 0.16, "change_in_a_larger_supercell_eV": -0.04}]}}}}, "HSE06": {"method": {"name": "HSE06 supercell at one k-point, with the atoms relaxed from where r²SCAN left them after a search in PBEsol, and corrected for its size, with r²SCAN's changes of energy in a larger supercell of 96 atoms", "program": "Our DFT code, after the semilocal runs in VASP 6.6.1, with our own scripts for the search, the relaxations and the size correction", "known_error": "As it's run here, against 33 measured levels of 4d and 5d metals on a site (21 in Si or Ge), this method was 0.12 eV off on average, or 10% of the gap (32% at worst), and mostly too high, where guessing mid-gap is 26% off. Any that it didn't find in the gap (6) count as at its edge. That passed our mark. The tests of the method as it's run here weren't blind: the calculation, and our rules for which values count, were refined after results on those cases had been seen, though nothing was fitted to them."}, "values": {"host_band_gap_eV": 2.29, "stable_charges": [2, 1, 0, -1], "transition_levels": [{"charges": "+2/+1", "above_valence_band_eV": 0.03, "below_conduction_band_eV": 2.25}, {"charges": "+1/0", "above_valence_band_eV": 0.59, "below_conduction_band_eV": 1.7}, {"charges": "0/-1", "above_valence_band_eV": 1.88, "below_conduction_band_eV": 0.41}], "capture_of_a_carrier": {"charge_before": 1, "captures": "electron", "zero_phonon_line_eV": 1.7, "relaxation_energy_eV": 0.1, "mean_phonon_energy_meV": null, "huang_rhys_factor": null, "classical_barrier_to_nonradiative_capture_eV": null, "emission_peak_if_radiative_eV": 1.6, "emission_width_at_300_K_eV": 0.17}}}, "DD-RSH-CAM": {"method": {"name": "DD-RSH-CAM supercell at one k-point, with the atoms relaxed from where r²SCAN left them after a search in PBEsol, and corrected for its size, with r²SCAN's changes of energy in a larger supercell of 96 atoms", "program": "Our DFT code, after the semilocal runs in VASP 6.6.1, with our own scripts for the search, the relaxations and the size correction", "known_error": "As it's run here, against 31 measured levels of 4d and 5d metals on a site (21 in Si or Ge), this method was 0.17 eV off on average, or 13% of the gap (32% at worst), and mostly too high, where guessing mid-gap is 25% off. Any that it didn't find in the gap (6) count as at its edge. That passed our mark. It gave no value for 2 more. The tests of the method as it's run here weren't blind: the calculation, and our rules for which values count, were refined after results on those cases had been seen, though nothing was fitted to them."}, "values": {"host_band_gap_eV": 2.37, "stable_charges": [2, 1, 0, -1], "transition_levels": [{"charges": "+2/+1", "above_valence_band_eV": 0.14, "below_conduction_band_eV": 2.23}, {"charges": "+1/0", "above_valence_band_eV": 0.65, "below_conduction_band_eV": 1.72}, {"charges": "0/-1", "above_valence_band_eV": 1.96, "below_conduction_band_eV": 0.41}], "capture_of_a_carrier": {"charge_before": 1, "captures": "electron", "zero_phonon_line_eV": 1.72, "relaxation_energy_eV": 0.09, "mean_phonon_energy_meV": null, "huang_rhys_factor": null, "classical_barrier_to_nonradiative_capture_eV": null, "emission_peak_if_radiative_eV": 1.63, "emission_width_at_300_K_eV": 0.16}}}}, "agreement": "The functionals r²SCAN, HSE06 and DD-RSH-CAM agree that this defect can turn positive (a donor level) or negative (an acceptor level), and that it is stable at a charge of +2, +1, 0 and −1. A level counts here however deep it is, and needn't dope the crystal. Of the levels that can be compared, (+2/+1) differs most: r²SCAN, HSE06 and DD-RSH-CAM put it 5%, 1% and 6% of the way up their gaps, and differ by 5% of the gap. These results aren't independent: the hybrids start from r²SCAN's structures and spins, or from each other's, and try no other charge, and r²SCAN takes HSE06's band edges.", "formation_energy_from_the_elements_in_mid_gap": {"about": "The guest comes from its element at 0 K, and any atom that it replaces returns to its own, so no compound limits their chemical potentials. The Fermi level is in the middle of HSE06's gap, and each method has its own lowest charge there. The elements have r²SCAN's structures and magnetic orders in each method, but for weak moments and moves worth under 0.05 eV, and any change that r²SCAN found in a larger supercell is added in each. Unless it's noted otherwise, the r²SCAN and rev-vdW-DF2 values are VASP's, shifted by our DFT code's difference from it on single points in r²SCAN. The HSE06 value comes from the same code and supercells as its levels, with no dispersion forces. The rev-vdW-DF2 value comes from single points in VASP on r²SCAN's structures and spins, at each charge within 0.5 eV of the lowest in r²SCAN. HSE06's and rev-vdW-DF2's formation energies haven't been checked against measurements. HSE06's value rests on elemental Re, and a hybrid is poorly suited to a metal with partly filled d bands.", "r²SCAN": {"program": "VASP, shifted towards our DFT code", "charge": 0, "energy_eV": 2.69}, "HSE06": {"program": "our DFT code", "charge": 0, "energy_eV": 2.76, "by_charge_with_fermi_level_at_valence_band_top_eV": {"+2": 2.13, "+1": 2.17, "0": 2.76, "−1": 4.63}}, "rev-vdW-DF2": {"program": "VASP, shifted towards our DFT code", "charge": 0, "energy_eV": 2.76}, "agreement": {"on_the_sign": "they agree", "spread_eV": 0.07, "spread_as_percent_of_the_mean_size": 3}}, "explaining_quantities": {"about": "These are for the first supercell, and the charges that came out stable, except those whose energy is only an estimate. Each functional relaxes from the last one's structure, and stops once it's predicted to gain under 8 meV more (16 in r²SCAN, after its first step), so distances may be a few hundredths of an Å off its own minimum, or still the last one's. One k-point can split bonds that should be equal, by as much as 6% for a soft centre in a narrow gap, and so a splitting of that size doesn't show a real distortion. A guest's move off its site may be false too. Orbitals are Kohn–Sham ones at the supercell's one k-point, which misses the band edges, and count from that functional's own valence-band top with no correction for the cell's charge, so they aren't transition levels. The nearest atoms needn't all be bonded.", "host_band_edges_on_r²SCAN's_structure_with_the_mean_potentials_aligned": {"r²SCAN": {"valence_band_top_eV": 0.0, "conduction_band_bottom_eV": 1.89}, "HSE06": {"valence_band_top_eV": -0.26, "conduction_band_bottom_eV": 2.03}}, "host_static_permittivity_in_r²SCAN_principal_values": [10.9, 10.9, 10.9], "r²SCAN": {"moments_and_shares": "within VASP's atomic spheres", "nearest_atoms_of_the_replaced_atom_Å": {"P": [2.36, 2.36, 2.36, 2.36]}, "by_charge": {"+2": {"nearest_atoms_Å": {"P": [2.32, 2.32, 2.32, 2.32]}, "guest_off_its_site_Å": 0.02, "largest_move_of_a_host_atom_Å": 0.08, "the_cell's_moment_μB": 2, "moment_on_the_guest_μB": 1.32, "highest_filled_orbital": {"eV": -0.55, "percent_on_the_guest": 32}, "lowest_empty_orbital": {"eV": 0.28, "percent_on_the_guest": 62}}, "+1": {"nearest_atoms_Å": {"P": [2.32, 2.32, 2.32, 2.32]}, "guest_off_its_site_Å": 0.01, "largest_move_of_a_host_atom_Å": 0.05, "the_cell's_moment_μB": 1, "moment_on_the_guest_μB": 0.71, "highest_filled_orbital": {"eV": 0.18, "percent_on_the_guest": 62}, "lowest_empty_orbital": {"eV": 0.57, "percent_on_the_guest": 72}}, "0": {"nearest_atoms_Å": {"P": [2.31, 2.31, 2.32, 2.32]}, "guest_off_its_site_Å": 0.01, "largest_move_of_a_host_atom_Å": 0.05, "the_cell's_moment_μB": 0, "highest_filled_orbital": {"eV": 0.49, "percent_on_the_guest": 72}, "lowest_empty_orbital": {"eV": 1.64, "percent_on_the_guest": 53}}, "-1": {"nearest_atoms_Å": {"P": [2.31, 2.31, 2.32, 2.32]}, "guest_off_its_site_Å": 0.09, "largest_move_of_a_host_atom_Å": 0.11, "the_cell's_moment_μB": 1, "moment_on_the_guest_μB": 0.42, "highest_filled_orbital": {"eV": 1.43, "percent_on_the_guest": 54}, "lowest_empty_orbital": {"eV": 1.9, "percent_on_the_guest": 52}}}}, "HSE06": {"moments_and_shares": "Hirshfeld's and Voronoi's, in our DFT code", "nearest_atoms_of_the_replaced_atom_Å": {"P": [2.36, 2.36, 2.36, 2.36]}, "by_charge": {"+2": {"nearest_atoms_Å": {"P": [2.3, 2.3, 2.3, 2.3]}, "guest_off_its_site_Å": 0.01, "largest_move_of_a_host_atom_Å": 0.08, "the_cell's_moment_μB": 2, "moment_on_the_guest_μB": 1.24, "highest_filled_orbital": {"eV": -0.6, "percent_on_the_guest": 17}, "lowest_empty_orbital": {"eV": 0.75, "percent_on_the_guest": 44}}, "+1": {"nearest_atoms_Å": {"P": [2.3, 2.3, 2.3, 2.3]}, "guest_off_its_site_Å": 0.01, "largest_move_of_a_host_atom_Å": 0.07, "the_cell's_moment_μB": 1, "moment_on_the_guest_μB": 0.67, "highest_filled_orbital": {"eV": 0.04, "percent_on_the_guest": 39}, "lowest_empty_orbital": {"eV": 1.11, "percent_on_the_guest": 48}}, "0": {"nearest_atoms_Å": {"P": [2.3, 2.3, 2.3, 2.3]}, "guest_off_its_site_Å": 0.01, "largest_move_of_a_host_atom_Å": 0.07, "the_cell's_moment_μB": 0, "highest_filled_orbital": {"eV": 0.35, "percent_on_the_guest": 46}, "lowest_empty_orbital": {"eV": 2.09, "percent_on_the_guest": 29}}, "-1": {"nearest_atoms_Å": {"P": [2.3, 2.3, 2.31, 2.31]}, "guest_off_its_site_Å": 0.1, "largest_move_of_a_host_atom_Å": 0.13, "the_cell's_moment_μB": 1, "moment_on_the_guest_μB": 0.47, "highest_filled_orbital": {"eV": 1.43, "percent_on_the_guest": 33}, "lowest_empty_orbital": {"eV": 2.37, "percent_on_the_guest": 27}}}}, "DD-RSH-CAM": {"moments_and_shares": "Hirshfeld's and Voronoi's, in our DFT code", "nearest_atoms_of_the_replaced_atom_Å": {"P": [2.37, 2.37, 2.37, 2.37]}, "by_charge": {"+2": {"nearest_atoms_Å": {"P": [2.29, 2.29, 2.29, 2.29]}, "guest_off_its_site_Å": 0.02, "largest_move_of_a_host_atom_Å": 0.09, "the_cell's_moment_μB": 2, "moment_on_the_guest_μB": 1.31, "highest_filled_orbital": {"eV": -0.63, "percent_on_the_guest": 12}, "lowest_empty_orbital": {"eV": 0.98, "percent_on_the_guest": 43}}, "+1": {"nearest_atoms_Å": {"P": [2.29, 2.29, 2.3, 2.3]}, "guest_off_its_site_Å": 0.01, "largest_move_of_a_host_atom_Å": 0.08, "the_cell's_moment_μB": 1, "moment_on_the_guest_μB": 0.7, "highest_filled_orbital": {"eV": 0.02, "percent_on_the_guest": 38}, "lowest_empty_orbital": {"eV": 1.29, "percent_on_the_guest": 47}}, "0": {"nearest_atoms_Å": {"P": [2.29, 2.29, 2.29, 2.29]}, "guest_off_its_site_Å": 0.01, "largest_move_of_a_host_atom_Å": 0.08, "the_cell's_moment_μB": 0, "highest_filled_orbital": {"eV": 0.27, "percent_on_the_guest": 44}, "lowest_empty_orbital": {"eV": 2.24, "percent_on_the_guest": 28}}, "-1": {"nearest_atoms_Å": {"P": [2.29, 2.29, 2.3, 2.3]}, "guest_off_its_site_Å": 0.1, "largest_move_of_a_host_atom_Å": 0.14, "the_cell's_moment_μB": 1, "moment_on_the_guest_μB": 0.47, "highest_filled_orbital": {"eV": 1.43, "percent_on_the_guest": 31}, "lowest_empty_orbital": {"eV": 2.52, "percent_on_the_guest": 25}}}}}, "structure": {"host": {"relaxed_in": "r²SCAN", "relaxed_by": "our DFT code", "cell": {"a": 5.459}, "sites": [["Ga", "3c", 0, 0.5, 0.5], ["Al", "1a", 0, 0, 0], ["P", "4e", 0.25, 0.25, 0.25]], "starting_structure": "an ordered model of a disordered alloy, made by putting other elements into a structure from the Materials Project or the Crystallography Open Database and relaxing it with the learned potential PET-OMat"}, "defect_in_r²SCAN": {"supercell_vectors_Å": [[-5.459, -5.459, 5.459], [-5.459, 5.459, 5.459], [-5.459, 0.0, -10.919]], "the_16_nearest_atoms_from_the_guest_by_charge_Å": {"+2": [["P", 1.34, -1.34, -1.33], ["P", 1.35, 1.33, 1.33], ["P", -1.34, 1.33, -1.34], ["P", -1.34, -1.35, 1.33], ["Al", 0.06, -2.75, 2.74], ["Al", -0.03, 2.74, 2.75], ["Al", -0.05, -2.75, -2.75], ["Al", 0.04, 2.74, -2.76], ["Ga", -2.75, 0.04, 2.75], ["Ga", -2.75, -2.77, -0.06], ["Ga", -2.77, 2.75, 0.04], ["Ga", 2.76, -2.76, 0.05], ["Ga", 2.78, 2.75, -0.05], ["Ga", 2.77, -0.06, 2.75], ["Ga", -2.76, -0.06, -2.77], ["Ga", 2.77, 0.04, -2.77]], "+1": [["P", 1.35, 1.34, 1.32], ["P", -1.35, 1.33, -1.33], ["P", 1.35, -1.34, -1.33], ["P", -1.35, -1.34, 1.33], ["Al", 0.04, -2.73, 2.73], ["Al", -0.04, -2.73, -2.74], ["Al", -0.03, 2.74, 2.73], ["Al", 0.02, 2.74, -2.74], ["Ga", 2.74, -2.75, 0.02], ["Ga", 2.75, -0.03, 2.74], ["Ga", -2.74, -2.75, -0.03], ["Ga", -2.75, 0.03, 2.75], ["Ga", -2.75, 2.74, 0.02], ["Ga", -2.75, -0.03, -2.75], ["Ga", 2.75, 0.03, -2.76], ["Ga", 2.75, 2.75, -0.03]], "0": [["P", 1.34, 1.33, 1.33], ["P", -1.33, 1.33, -1.34], ["P", 1.35, -1.33, -1.34], ["P", -1.34, -1.34, 1.34], ["Ga", -2.73, 0.01, 2.73], ["Al", -0.01, -2.73, -2.73], ["Ga", -2.73, 2.73, 0.01], ["Ga", -2.72, -2.73, -0.01], ["Al", 0.0, 2.74, 2.72], ["Al", 0.02, -2.73, 2.73], ["Ga", -2.73, -0.01, -2.74], ["Ga", 2.74, -0.01, 2.72], ["Al", 0.02, 2.74, -2.73], ["Ga", 2.74, -2.73, 0.0], ["Ga", 2.74, 2.73, -0.02], ["Ga", 2.74, 0.01, -2.74]], "-1": [["P", 1.31, 1.39, 1.3], ["P", -1.3, 1.39, -1.32], ["P", 1.4, -1.22, -1.39], ["P", -1.39, -1.23, 1.39], ["Al", 0.0, -2.62, 2.72], ["Al", 0.02, -2.62, -2.73], ["Ga", -2.73, -2.63, 0.01], ["Ga", 2.74, -2.62, -0.03], ["Ga", 2.73, 0.1, 2.7], ["Ga", -2.71, 0.11, -2.72], ["Al", 0.01, 2.8, 2.69], ["Ga", -2.71, 2.79, -0.02], ["Al", 0.0, 2.8, -2.71], ["Ga", 2.72, 2.79, 0.0], ["Ga", -2.76, 0.09, 2.76], ["Ga", 2.77, 0.09, -2.77]]}}}, "notes": {"on all the methods": ["Charges from +4 to −4 were calculated, in a supercell of 48 atoms whose images lie 9.5 Å apart. There, at one mean-value k-point, away from Γ, VASP relaxed 68 defect structures with PBEsol, and then, with r²SCAN, the best at each charge that the defect held. A relaxation stops, often at its first step in the second functional, once it is predicted to gain under 4 meV more in the first or 8 meV in the second (16 after its first step), and that gain is counted. One that runs out of steps may have up to 50 meV left. The size correction (after Kumagai and Oba) uses a static permittivity of 10.9. Of the structures in PBEsol, 28 began from random distortions, at charges of +2, +1, 0, −1 and −2. Where PBEsol left other forms near the best there, the lowest few were relaxed in r²SCAN too. That stage found no clearly lower state that is counted.", "Only the nearest neighbours are listed, so longer bonds may be left out.", "Every value leaves out spin–orbit coupling, which in r²SCAN narrows the host's gap by 0.02 eV (1%). It is strong in the 5d shell of Re, so any level or spin that involves that shell is less sure.", "The host was relaxed with its symmetry kept. On a coarser k-mesh that both codes took, VASP's gap with the supercell's PAW files differs from our DFT code's in HSE06 by +0.000 eV (+0.0%), and in DD-RSH-CAM by +0.007 eV (+0.3%).", "DD-RSH-CAM's share of exact exchange comes from the electronic permittivity in r²SCAN, and wasn't made self-consistent. Fitted to the screening in the random-phase approximation on r²SCAN's bands, its inverse range is 1.25 Å⁻¹.", "The search can still miss a lower structure. In 91 settled defects of a random sample, twelve further random starting structures at each charge that they held lowered the least energy at some Fermi level by over 0.1 eV in 11, in r²SCAN's first supercell. The median of those falls was 0.4 eV (17% of the gap), and the largest 1.9 eV. Counting unstable charges too, 27 of 424 states fell by over 0.1 eV. This record's values include no such further random structures.", "To scale any error here, 0.1 eV is 4.4% of this crystal's gap in HSE06. The tests and other runs of ours that the methods' notes cite mostly used earlier builds of the programs."], "on r²SCAN": ["Aligned by the mean electrostatic potential, HSE06's valence-band top lies 0.26 eV below r²SCAN's, and its conduction-band bottom 0.14 eV above r²SCAN's, whose gap is 1.89 eV with the supercell's settings. Unless it is said below, a deep level stays put while those edges move, so its depth changes by that edge's shift.", "With r²SCAN, VASP also relaxed the states that are stable or nearly so in a larger supercell, of 96 atoms whose images lie 13.4 Å apart, and corrected them likewise. That changed their energies by −0.20 eV at +2, −0.16 eV at +1, −0.15 eV at 0, −0.18 eV at −1 and −0.22 eV at −2. The results include those changes, while the structures and the relaxation that follows a capture are the first cell's. Any other charge takes the change of the nearest one that was repeated. Counting from the valence-band top, the first cell alone gave (+2/+1) at 0.08 eV; (+1/0) at 0.63 eV; (0/−1) at 1.92 eV. A still larger cell might move the formation energy by up to as much again, either way.", "At a charge of +2, with two unpaired electrons and 78% of the atoms' spin on one Re, it has 4 P at 2.32 Å, where Ga had 4 P at 2.36 Å. At a charge of +1, with one unpaired electron and 82% of the atoms' spin on one Re, it has 4 P at 2.32 Å, where Ga had 4 P at 2.36 Å. At a charge of 0, it has 4 P at 2.32 Å, where Ga had 4 P at 2.36 Å. At a charge of −1, with one unpaired electron and 65% of the atoms' spin on one Re, it has 4 P at 2.32 Å, where Ga had 4 P at 2.36 Å.", "These energies put the crystal 3 meV per atom above its competing phases of other formulas, which is within the functional's error, so it is taken as level with them, which narrows the chemical potentials' range or fixes them.", "At a charge of +1 the defect can capture an electron from the conduction-band bottom, which frees 1.65 eV. The atoms then move, by 0.8 amu^½ Å in mass-weighted distance, and give 0.10 eV to phonons, so the emission peaks at 1.55 eV. Of that relaxation, 0.04 eV is the correction for the cell's size, mostly for the ions' polarisation beyond it. The motion and its forces are only those within the cell. They relax too little within the cell for the phonons' energy to be told from noise, but by a classical estimate the band is 0.17 eV wide at half its height at 300 K. As it came, that energy is 37 meV, for a Huang–Rhys factor of 2.7, which is only for information. The two states' parabolas cross 6.1 eV up, which is the classical barrier to capture without light. Any error in HSE06's gap passes into these energies. This isn't the light of a transition within Re's own d or f shells, which wasn't calculated. With so little relaxation the barrier can't be told from noise either. In our tests of an earlier version of this method in GaN, emission peaks were 0.15 to 0.9 eV too low, or 4 to 26% of its gap.", "Where Re has a partly filled d or f shell, its levels are less sure, since r²SCAN misplaces such a shell. That near the valence-band top, and at so high a charge, (+2/+1) may not lie in the gap at all, given the error of the correction for the cell's size.", "With the Fermi level at the valence-band top, the formation energy is 3.42 eV at a charge of +4 and 13.01 eV at −4. By these runs those charges are never stable, and in a larger cell the defect may not keep them.", "At a charge of +3, where it isn't stable, the last carriers may be the band's own, which only so small a cell holds near the defect. The level (+2/+1) lies inside r²SCAN's own valence band, and would leave the gap if it moved with that edge to HSE06's.", "The chemical potentials rest on energies at 0 K in r²SCAN, by our DFT code, of the elements, the host and any competing phases, each relaxed within its symmetry and searched for lower magnetic states in small cells. Those phases were picked from lists of known and predicted crystals by earlier calculations and learned potentials' estimates, so one may have been missed. Unmeasured cells that seem to be only the host with a little of the guest weren't counted."], "on HSE06": ["Our DFT code then relaxed the perfect cell and ten of the defect's structures in HSE06, on the same lattice. The perfect cell's atoms hardly moved. The valence-band top and the gap of 2.29 eV are HSE06's by our DFT code for the crystal's own cell, whose atoms were relaxed likewise, but on a k-mesh and with its symmetry kept. That hardly changed the gap.", "At each structure's end our DFT code searched for a lower electronic state, with the net spin free. The atoms were held in that search, so it can miss a state that is lower only once they have moved. For the states that count it found none more than 0.03 eV lower.", "With r²SCAN, VASP also relaxed the states that are stable or nearly so in a larger supercell, of 96 atoms whose images lie 13.4 Å apart, and corrected them likewise. That changed their energies by −0.20 eV at +2, −0.16 eV at +1, −0.15 eV at 0, −0.18 eV at −1 and −0.22 eV at −2. HSE06 wasn't run in that cell, and its energies at those charges are given the same changes. Any other charge takes the change of the nearest one that was repeated.", "As the Fermi level rises through the gap, the defect's charge goes from +2 to +1, then 0, then −1. (+2/+1) lies 0.03 eV above the valence-band top and 2.25 eV below the conduction-band bottom. (+1/0) lies 0.59 eV above the valence-band top and 1.70 eV below the conduction-band bottom. (0/−1) lies 1.88 eV above the valence-band top and 0.41 eV below the conduction-band bottom.", "Counting from the valence-band top, the study from r²SCAN's energies, in the same gap, has (+2/+1) at 0.12 eV; (+1/0) at 0.64 eV; (0/−1) at 1.88 eV.", "At a charge of +2, with two unpaired electrons and 62% of the atoms' spin on one Re, it has 4 P at 2.30 Å, where Ga had 4 P at 2.36 Å. At a charge of +1, with one unpaired electron and 67% of the atoms' spin on one Re, it has 4 P at 2.30 Å, where Ga had 4 P at 2.36 Å. At a charge of 0, it has 4 P at 2.30 Å, where Ga had 4 P at 2.36 Å. At a charge of −1, with one unpaired electron and 46% of the atoms' spin on one Re, it has 4 P at 2.30 Å, where Ga had 4 P at 2.36 Å.", "The defect's own relaxation in HSE06 gained 0.03 eV at +4, 0.02 eV at +3, 0.01 eV at +2, 0.01 eV at +1, 0.01 eV at 0, 0.01 eV at −1, 0.01 eV at −2, 0.01 eV at −3 and 0.01 eV at −4.", "At a charge of +1 the defect can capture an electron from the conduction-band bottom, which frees 1.70 eV. The atoms then move, by 1.0 amu^½ Å in mass-weighted distance, and give 0.10 eV to phonons, so the emission peaks at 1.60 eV. Of that relaxation, 0.04 eV is the correction for the cell's size, mostly for the ions' polarisation beyond it. The motion and its forces are only those within the cell. They relax too little within the cell for the phonons' energy to be told from noise, but by a classical estimate the band is 0.17 eV wide at half its height at 300 K. As it came, that energy is 38 meV, for a Huang–Rhys factor of 2.5, which is only for information. The two states' parabolas cross 6.7 eV up, which is the classical barrier to capture without light. Any error in HSE06's gap passes into these energies. This isn't the light of a transition within Re's own d or f shells, which wasn't calculated. With so little relaxation the barrier can't be told from noise either. This hybrid's light, as it's calculated here, wasn't checked against measurement.", "Where Re has a partly filled d or f shell, its levels are less sure, since its starting structures and spins come from semilocal functionals, and a hybrid too can misplace such a shell. That near the valence-band top, and at so high a charge, (+2/+1) may not lie in the gap at all, given the error of the correction for the cell's size."], "on DD-RSH-CAM": ["Our DFT code then relaxed the perfect cell and ten of the defect's structures in DD-RSH-CAM, on the same lattice. The perfect cell's atoms moved by up to 0.01 Å, which gained 0.01 eV, and the defect's structures were given the same moves beforehand. The valence-band top and the gap of 2.38 eV are DD-RSH-CAM's by our DFT code for the crystal's own cell, whose atoms were relaxed likewise, but on a k-mesh and with its symmetry kept. That widened the gap by 0.01 eV. DD-RSH-CAM's share of exact exchange falls from 100% at short range to 11% at long range, which is the inverse of the crystal's electronic permittivity, and is half way between at 0.4 Å.", "At each structure's end our DFT code searched for a lower electronic state, with the net spin free. The atoms were held in that search, so it can miss a state that is lower only once they have moved. For the states that count it found none more than 0.03 eV lower.", "With r²SCAN, VASP also relaxed the states that are stable or nearly so in a larger supercell, of 96 atoms whose images lie 13.4 Å apart, and corrected them likewise. That changed their energies by −0.20 eV at +2, −0.16 eV at +1, −0.15 eV at 0, −0.18 eV at −1 and −0.22 eV at −2. DD-RSH-CAM wasn't run in that cell, and its energies at those charges are given the same changes. Any other charge takes the change of the nearest one that was repeated.", "As the Fermi level rises through the gap, the defect's charge goes from +2 to +1, then 0, then −1. (+2/+1) lies 0.14 eV above the valence-band top and 2.23 eV below the conduction-band bottom. (+1/0) lies 0.65 eV above the valence-band top and 1.72 eV below the conduction-band bottom. (0/−1) lies 1.96 eV above the valence-band top and 0.41 eV below the conduction-band bottom.", "Counting from the valence-band top, the study from r²SCAN's energies, in HSE06's gap of 2.3 eV, has (+2/+1) at 0.12 eV; (+1/0) at 0.64 eV; (0/−1) at 1.88 eV. That puts (+2/+1) 2.16 eV, (+1/0) 1.65 eV and (0/−1) 0.41 eV below HSE06's conduction-band bottom.", "At a charge of +2, with two unpaired electrons and 65% of the atoms' spin on one Re, it has 4 P at 2.29 Å, where Ga had 4 P at 2.37 Å. At a charge of +1, with one unpaired electron and 70% of the atoms' spin on one Re, it has 4 P at 2.29 Å, where Ga had 4 P at 2.37 Å. At a charge of 0, it has 4 P at 2.29 Å, where Ga had 4 P at 2.37 Å. At a charge of −1, with one unpaired electron and 47% of the atoms' spin on one Re, it has 4 P at 2.29 Å, where Ga had 4 P at 2.37 Å.", "The defect's own relaxation in DD-RSH-CAM gained 0.04 eV at +4, 0.02 eV at +3, 0.02 eV at +2, 0.01 eV at +1, 0.02 eV at 0, 0.01 eV at −1, 0.01 eV at −2, 0.01 eV at −3 and 0.02 eV at −4.", "At a charge of +1 the defect can capture an electron from the conduction-band bottom, which frees 1.72 eV. The atoms then move, by 1.0 amu^½ Å in mass-weighted distance, and give 0.09 eV to phonons, so the emission peaks at 1.63 eV. Of that relaxation, 0.04 eV is the correction for the cell's size, mostly for the ions' polarisation beyond it. The motion and its forces are only those within the cell. They relax too little within the cell for the phonons' energy to be told from noise, but by a classical estimate the band is 0.16 eV wide at half its height at 300 K. As it came, that energy is 38 meV, for a Huang–Rhys factor of 2.5, which is only for information. The two states' parabolas cross 7.0 eV up, which is the classical barrier to capture without light. Any error in DD-RSH-CAM's gap passes into these energies. This isn't the light of a transition within Re's own d or f shells, which wasn't calculated. With so little relaxation the barrier can't be told from noise either. This hybrid's light, as it's calculated here, wasn't checked against measurement.", "Where Re has a partly filled d or f shell, its levels are less sure, since its starting structures and spins come from semilocal functionals, and a hybrid too can misplace such a shell. That near the valence-band top, and at so high a charge, (+2/+1) may not lie in the gap at all, given the error of the correction for the cell's size."]}, "run_times": ["HSE06 single point, with a search for lower states, in our DFT code, 2 runs (48 atoms): 89 to 97 s each on 8 vCPUs (Intel Xeon).", "HSE06 relaxation, with a search for lower states, in our DFT code, 11 runs (48 atoms): 38 to 451 s each on 8 vCPUs (AMD EPYC, Intel Xeon).", "HSE06 band edges of the host in our DFT code, 2 runs (8 atoms): 6 to 7 s each on 16 vCPUs (AMD EPYC, Intel Xeon).", "HSE06 relaxation of the host's own cell in our DFT code (8 atoms): 9 s on 8 vCPUs (AMD EPYC).", "DD-RSH-CAM single point, with a search for lower states, in our DFT code, 2 runs (48 atoms): 157 to 272 s each on 8 vCPUs (Intel Xeon).", "DD-RSH-CAM relaxation, with a search for lower states, in our DFT code, 11 runs (48 atoms): 202 to 1,274 s each on 8 vCPUs (AMD EPYC, Intel Xeon).", "DD-RSH-CAM band edges of the host in our DFT code, 2 runs (8 atoms): 9 s each on 16 vCPUs (AMD EPYC).", "DD-RSH-CAM relaxation of the host's own cell in our DFT code (8 atoms): 35 s on 8 vCPUs (Intel Xeon).", "HSE06 single point of a reference in our DFT code, 2 runs (2 to 4 atoms): 20 to 31 s each on 8 vCPUs (AMD EPYC).", "r²SCAN single point, with a search for lower states, in our DFT code, 5 runs (48 atoms): 25 to 85 s each on 8 vCPUs (AMD EPYC, Intel Xeon).", "r²SCAN single point of a reference in our DFT code, 2 runs (2 to 4 atoms): 3 to 13 s each on 8 vCPUs (AMD EPYC, Intel Xeon).", "G₀W₀ of the host in our DFT code (8 atoms): 7 s on 16 vCPUs (Intel Xeon).", "G₀W₀ of a doped supercell in our DFT code (48 atoms): 41 s on 16 vCPUs (AMD EPYC)."]}